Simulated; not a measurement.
{"subject": "A step of wet etching: the Si–Si bond of SiH(SiH₃)F–SiH₃, attacked in water by water, helped by H₃PO₄, with 3 further water molecules", "context": "The cluster is a free molecule that stands for one site of silicon, with no lattice to hold it. The etchant is met in hot phosphoric acid. Clusters and etchants are crossed systematically, so this needn't be a workable etch, and one step's rate isn't a film's etch rate.", "cluster_smiles": "F[SiH:1]([SiH3])[SiH3:2]", "etchant_smiles": "[OH2:3].OP(O)(O)=O", "numbered_atoms": "1 is the centre, 2 leaves it, and 3 or an atom like it attacks. Protons on N, O, S and halogens are free to move, so the names are of the starting forms.", "total_charge": 0, "method": {"search": "A learned potential (OrbMol-v2), with a correction for the solvent that we fitted to DFT, searched at random for the complexes, intermediates and saddles, with protons passing directly or by way of the other molecules. It kept only paths on which the named etchant breaks the named bond, though a water may bind the centre too, and which leave the cluster's other bonds whole. So an attack by another of the molecules, on another bond or on a capping group may be faster. Most of that search ran on a quicker network that we taught to copy the potential, which then refined the lowest. All structures are closed shells, so no path by way of radicals, or of the solid's own electrons and holes, was searched.", "structures_and_vibrations": "B3LYP-D4 in PySCF, in a C-PCM continuum of water with SMD's radii (but at least 2 Å for metals), then converged the lowest candidates, followed each saddle downhill to both its ends by relaxations in short steps, and gave the vibrations, by differences of its forces. Its basis is def2-SVP on H to F, and def2-TZVP on heavier atoms without the main groups' f functions, with diffuse functions on N, chalcogens and halogens. Every structure, vibration and energy here is from DFT or beyond. ", "energies": "Final energies are single points by PySCF, in the def2-TZVPD basis with density fitting, in SMD's continuum of water at 25 °C, with SMD18's radii for Br and I and at least 2 Å for each metal. Elements past Kr have def2's scalar-relativistic core potentials, and there is no other relativity, no spin–orbit coupling and no counterpoise correction. The second continuum is C-PCM, with 1.2 times the van der Waals radii (1.32 Å for H, and at least 2.4 Å for metals) and no surface tensions. The values in a vacuum are on the same structures. There most ions with two or more negative charges don't bind their last electrons, which only the basis holds in. CCSD(T) is a composite estimate of its basis limit in a vacuum, with ωB97M-V's solvation energy added: Hartree–Fock in quadruple zeta, MP2's correlation extrapolated from triple and quadruple zeta (both by PySCF), and Psi4's DLPNO-CCSD(T) less its local MP2 in triple zeta, with its normal cut-offs, but for a tight one on pairs and looser ones on triples. The bases are jun-cc-pV(n+d)Z for H, B to F and Al to Cl, cc-pwCVnZ for the d block, and aug-cc-pwCVnZ less its highest diffuse shell for the heavier p block, with core potentials from Cu on. The d block's outer cores and the heavier p block's d shells are correlated, and other cores are frozen. On 14 small reactions of ours, the local approximation was 0.014 eV (0.6% of their mean size) from canonical CCSD(T) on average, and at most 0.04 eV (3%), and bound every complex a little too weakly.", "charges_and_bond_orders": "Charges, Wiberg's bond orders (both in intrinsic atomic orbitals) and frontier levels are ωB97M-V's in SMD. Atoms are numbered by their lines in that point's own structure, and angles are in degrees.", "free_energies": "A free energy adds to each method's energy the zero-point and thermal terms of a rigid rotor and harmonic oscillator, with Grimme's free-rotor entropy for soft modes, at 1 mol/L. Each state is the lowest arrangement that was found for it, with no symmetry number or entropy of conformers, so values are for one bond. Changes of conformer and of hydrogen bonds, the moves of protons away from an intermediate's centre or within the reactants' and products' complexes, and a metal's uptake of water are all taken to be fast.", "barriers_and_rates": "The barrier is the largest rise in free energy along the path, from the separate reactants, their complex, or any intermediate that is reached before that rise's top. B3LYP-D4, with estimated thermal terms, judges which minima off the path are so reached. But where such a minimum seemed deep enough to raise the barrier, and its way in lay within about 30 kJ/mol of that top, ωB97M-V at 25 °C settles it for all methods. Every method's barrier is along the path that is lowest by ωB97M-V, which needn't be its own lowest. Rates are Eyring's, with no tunnelling or recrossing. The continuum is that of pure water at 25 °C at every temperature, which is a rough stand-in for a hot or concentrated bath, and its own entropy is counted in the energy. Bringing molecules together costs a gas's entropy here, so a barrier from the separate reactants probably grows too fast with temperature, by roughly 15 kJ/mol in 100 K, and these rates give no reliable activation energy."}, "known_errors": "These calculations missed their check against measurements, in every method. On 31 measured rates of molecules in water, ωB97M-V's barriers are 13 kJ/mol (17%) off on average, which is over a hundredfold in rate. It orders 49 of 53 clearly different pairs of molecules' rates rightly, but its differences are about as far off as the measured ones are large. Against 19 etch rates of Si, Ge and their compounds, each taken as one site's barrier, it's 27 kJ/mol (30%) off, and orders only 16 of 21 clear pairs rightly, so it doesn't predict selectivities. Its 22 activation energies are 30 kJ/mol (51%) too low on average. No molecule tested an oxidation, fluoride's attack on Si, or any bond of Si or Ge but Si–O, and nothing tested HfO₂, ZrO₂, a low-k film or any III–V compound but AlN. For Si–Si and Si–H bonds, ωB97M-V's barriers are 4 kJ/mol (5%) off on average against five etch rates of silicon, in baths with no oxidant. Water's own path also runs in such a bath, so a barrier above water's doesn't mean that this etchant slows the step. In our own tests, three new searches in place of the one, with an earlier and less thorough way of following them up, moved 102 barriers by 4 kJ/mol (6%) on average, 13 of them by over 10, and by at most 26. Converging and vibrating the structures again in a triple-zeta basis on every atom moved 21 smaller cases' barriers by 1.2 kJ/mol (1.4%) on average, and by at most 4. The forces leave out the grid's response. Adding it, on a finer grid, moved 34 structures' free energies by 0.3 kJ/mol on average (0.4% of a typical barrier), and by at most 3.", "separate_reactants": {"about": "The zero of every level is the cluster alone at 1 mol/L, and the etchant together with its waters at 1 mol/L, each in the continuum.", "cluster": {"centre": "Si2", "centre's_charge": 0.74, "centre's_neighbours": [{"atoms": "Si2–Si4", "group": "SiH₃, which leaves", "length_ang": 2.352, "bond_order": 0.97, "charge": 0.37}, {"atoms": "Si2–F1", "group": "F", "length_ang": 1.648, "bond_order": 0.59, "charge": -0.6, "hydrogen_bonds_accepted": 0, "angle_from_the_leaving_atom": 108}, {"atoms": "Si2–Si3", "group": "SiH₃", "length_ang": 2.352, "bond_order": 0.97, "charge": 0.37, "angle_from_the_leaving_atom": 114}, {"atoms": "Si2–H5", "group": "H", "length_ang": 1.486, "bond_order": 0.92, "charge": -0.14, "angle_from_the_leaving_atom": 110}], "highest_filled_eV": -9.706, "lowest_empty_eV": 0.716}, "etchant_with_its_waters": {"molecules": "H₃PO₄ + 4 H₂O", "highest_filled_eV": -11.133}}, "mechanism": "associative: the centre takes a new group, and the bond breaks afterwards", "lowest_path_found": [{"point": "the reactants' complex", "molecules": "H₃PO₄ + Si₃H₇F + 4 H₂O", "free_energy_at_25_C_kJ_per_mol": {"ωB97M-V": 10.5, "PBE0-D3(BJ)": 12.2, "r²SCAN-D4": 13.7, "LC-ωPBE-D3(BJ)": 7.7, "ωB97M-V in C-PCM": 14.4}, "energy_without_thermal_terms_by_ωB97M-V_kJ_per_mol": -46.2, "centre": "Si2", "centre's_charge": 0.72, "centre's_neighbours": [{"atoms": "Si2–Si4", "group": "SiH₃, which leaves", "length_ang": 2.345, "bond_order": 0.97, "charge": 0.38}, {"atoms": "Si2–F1", "group": "F", "length_ang": 1.672, "bond_order": 0.54, "charge": -0.62, "hydrogen_bonds_accepted": 0, "angle_from_the_leaving_atom": 105}, {"atoms": "Si2–Si3", "group": "SiH₃", "length_ang": 2.346, "bond_order": 0.97, "charge": 0.38, "angle_from_the_leaving_atom": 118}, {"atoms": "Si2–H14", "group": "H", "length_ang": 1.48, "bond_order": 0.92, "charge": -0.15, "angle_from_the_leaving_atom": 113}]}, {"point": "saddle 1", "what": "Between the two ends of its descents, Si2–O12 forms and H30 moves from O12 to O13.", "unstable_mode_per_cm": "140i", "that_mode_mostly_changes": ["O12–H30", "O13–H30"], "free_energy_at_25_C_kJ_per_mol": {"ωB97M-V": 78.7, "PBE0-D3(BJ)": 71.8, "r²SCAN-D4": 68.3, "LC-ωPBE-D3(BJ)": 73.4, "ωB97M-V in C-PCM": 93.6}, "energy_without_thermal_terms_by_ωB97M-V_kJ_per_mol": 21.4, "centre": "Si2", "centre's_charge": 0.74, "centre's_neighbours": [{"atoms": "Si2–Si4", "group": "SiH₃, which leaves", "length_ang": 2.347, "bond_order": 0.96, "charge": 0.35}, {"atoms": "Si2–F1", "group": "F", "length_ang": 1.728, "bond_order": 0.46, "charge": -0.66, "hydrogen_bonds_accepted": 0, "angle_from_the_leaving_atom": 98}, {"atoms": "Si2–Si3", "group": "SiH₃", "length_ang": 2.347, "bond_order": 0.96, "charge": 0.35, "angle_from_the_leaving_atom": 120}, {"atoms": "Si2–O12", "group": "OH", "length_ang": 2.119, "bond_order": 0.3, "charge": -0.79, "hydrogen_bonds_accepted": 2, "angle_from_the_leaving_atom": 84}, {"atoms": "Si2–H14", "group": "H", "length_ang": 1.479, "bond_order": 0.91, "charge": -0.17, "angle_from_the_leaving_atom": 118}], "other_changing_bonds": [{"atoms": "O12–H30", "length_ang": 1.372, "bond_order": 0.29}, {"atoms": "O13–H30", "length_ang": 1.095, "bond_order": 0.55}]}, {"point": "intermediate 1", "what": "an adduct", "molecules": "Si₃H₈OF⁻ + H₄PO₄⁺ + 3 H₂O", "free_energy_at_25_C_kJ_per_mol": {"ωB97M-V": 70.5, "PBE0-D3(BJ)": 64.6, "r²SCAN-D4": 60.0, "LC-ωPBE-D3(BJ)": 69.7, "ωB97M-V in C-PCM": 76.7}, "energy_without_thermal_terms_by_ωB97M-V_kJ_per_mol": 14.4, "centre": "Si2", "centre's_charge": 0.9, "centre's_neighbours": [{"atoms": "Si2–Si4", "group": "SiH₃, which leaves", "length_ang": 2.474, "bond_order": 0.81, "charge": 0.16}, {"atoms": "Si2–F1", "group": "F", "length_ang": 1.808, "bond_order": 0.36, "charge": -0.65, "hydrogen_bonds_accepted": 1, "angle_from_the_leaving_atom": 177}, {"atoms": "Si2–Si3", "group": "SiH₃", "length_ang": 2.357, "bond_order": 0.93, "charge": 0.29, "angle_from_the_leaving_atom": 91}, {"atoms": "Si2–O12", "group": "OH", "length_ang": 1.736, "bond_order": 0.62, "charge": -0.81, "hydrogen_bonds_accepted": 1, "angle_from_the_leaving_atom": 92}, {"atoms": "Si2–H14", "group": "H", "length_ang": 1.493, "bond_order": 0.87, "charge": -0.19, "angle_from_the_leaving_atom": 92}]}, {"point": "saddle 2", "what": "Between the two ends of its descents, Si2–Si4 breaks.", "unstable_mode_per_cm": "100i", "that_mode_mostly_changes": ["Si2–Si4"], "free_energy_at_25_C_kJ_per_mol": {"ωB97M-V": 104.2, "PBE0-D3(BJ)": 102.6, "r²SCAN-D4": 99.3, "LC-ωPBE-D3(BJ)": 115.9, "ωB97M-V in C-PCM": 109.5}, "energy_without_thermal_terms_by_ωB97M-V_kJ_per_mol": 52.6, "centre": "Si2", "centre's_charge": 1.22, "centre's_neighbours": [{"atoms": "Si2–Si4", "group": "SiH₃, which leaves", "length_ang": 3.385, "bond_order": 0.14, "charge": -0.27}, {"atoms": "Si2–F1", "group": "F", "length_ang": 1.652, "bond_order": 0.58, "charge": -0.58, "hydrogen_bonds_accepted": 1, "angle_from_the_leaving_atom": 173}, {"atoms": "Si2–Si3", "group": "SiH₃", "length_ang": 2.352, "bond_order": 0.94, "charge": 0.34, "angle_from_the_leaving_atom": 81}, {"atoms": "Si2–O12", "group": "OH", "length_ang": 1.673, "bond_order": 0.68, "charge": -0.85, "hydrogen_bonds_accepted": 1, "angle_from_the_leaving_atom": 75}, {"atoms": "Si2–H14", "group": "H", "length_ang": 1.479, "bond_order": 0.88, "charge": -0.17, "angle_from_the_leaving_atom": 76}]}, {"point": "intermediate 2", "what": "an intermediate with the bond broken and a new group on the centre", "molecules": "H₃PO₄ + Si₂H₅OF + SiH₃⁻ + H₃O⁺ + 2 H₂O", "free_energy_at_25_C_kJ_per_mol": {"ωB97M-V": 102.1, "PBE0-D3(BJ)": 98.5, "r²SCAN-D4": 93.7, "LC-ωPBE-D3(BJ)": 114.6, "ωB97M-V in C-PCM": 117.7}, "energy_without_thermal_terms_by_ωB97M-V_kJ_per_mol": 46.3, "centre": "Si2", "centre's_charge": 1.26, "centre's_neighbours": [{"atoms": "Si2–Si4", "group": "SiH₃, which leaves", "length_ang": 4.123, "bond_order": 0, "charge": -0.16}, {"atoms": "Si2–F1", "group": "F", "length_ang": 1.637, "bond_order": 0.6, "charge": -0.6, "hydrogen_bonds_accepted": 0, "angle_from_the_leaving_atom": 111}, {"atoms": "Si2–Si3", "group": "SiH₃", "length_ang": 2.351, "bond_order": 0.94, "charge": 0.32, "angle_from_the_leaving_atom": 71}, {"atoms": "Si2–O12", "group": "OH", "length_ang": 1.644, "bond_order": 0.78, "charge": -0.89, "hydrogen_bonds_accepted": 1, "angle_from_the_leaving_atom": 44}, {"atoms": "Si2–H14", "group": "H", "length_ang": 1.48, "bond_order": 0.89, "charge": -0.18, "angle_from_the_leaving_atom": 140}]}, {"point": "saddle 3", "what": "Between the two ends of its descents, H23 moves from O13 to O6, H24 moves from O8 to O12 and H29 moves from O12 to Si4.", "unstable_mode_per_cm": "796i", "that_mode_mostly_changes": ["Si4–H29", "O12–H29"], "free_energy_at_25_C_kJ_per_mol": {"ωB97M-V": 101.5, "PBE0-D3(BJ)": 93.9, "r²SCAN-D4": 82.9, "LC-ωPBE-D3(BJ)": 108.6, "ωB97M-V in C-PCM": 108.3}, "energy_without_thermal_terms_by_ωB97M-V_kJ_per_mol": 62.5, "note": "By ωB97M-V, with the thermal terms, it lies under a neighbouring minimum, and so is no barrier from that side.", "centre": "Si2", "centre's_charge": 1.27, "centre's_neighbours": [{"atoms": "Si2–Si4", "group": "SiH₃, which leaves", "length_ang": 4.072, "bond_order": 0, "charge": -0.1}, {"atoms": "Si2–F1", "group": "F", "length_ang": 1.651, "bond_order": 0.58, "charge": -0.58, "hydrogen_bonds_accepted": 1, "angle_from_the_leaving_atom": 138}, {"atoms": "Si2–Si3", "group": "SiH₃", "length_ang": 2.351, "bond_order": 0.94, "charge": 0.32, "angle_from_the_leaving_atom": 73}, {"atoms": "Si2–O12", "group": "OH", "length_ang": 1.632, "bond_order": 0.81, "charge": -0.92, "hydrogen_bonds_accepted": 1, "angle_from_the_leaving_atom": 43}, {"atoms": "Si2–H14", "group": "H", "length_ang": 1.482, "bond_order": 0.87, "charge": -0.19, "angle_from_the_leaving_atom": 115}], "other_changing_bonds": [{"atoms": "Si4–H29", "length_ang": 1.955, "bond_order": 0.42}, {"atoms": "O6–H23", "length_ang": 1.48, "bond_order": 0.21}, {"atoms": "O8–H24", "length_ang": 1.025, "bond_order": 0.65}, {"atoms": "O12–H24", "length_ang": 1.538, "bond_order": 0.17}, {"atoms": "O12–H29", "length_ang": 1.151, "bond_order": 0.47}, {"atoms": "O13–H23", "length_ang": 1.041, "bond_order": 0.61}]}, {"point": "the products' complex", "molecules": "H₃PO₄ + Si₂H₅OF + SiH₄ + 3 H₂O", "free_energy_at_25_C_kJ_per_mol": {"ωB97M-V": -76.8, "PBE0-D3(BJ)": -57.8, "r²SCAN-D4": -68.6, "LC-ωPBE-D3(BJ)": -67.1, "ωB97M-V in C-PCM": -72.9}, "energy_without_thermal_terms_by_ωB97M-V_kJ_per_mol": -121.1, "centre": "Si2", "centre's_charge": 1.26, "centre's_neighbours": [{"atoms": "Si2–Si4", "group": "SiH₄, which leaves", "length_ang": 3.946, "bond_order": 0, "charge": 0.58}, {"atoms": "Si2–F1", "group": "F", "length_ang": 1.652, "bond_order": 0.57, "charge": -0.58, "hydrogen_bonds_accepted": 1}, {"atoms": "Si2–Si3", "group": "SiH₃", "length_ang": 2.358, "bond_order": 0.93, "charge": 0.31}, {"atoms": "Si2–O12", "group": "OH", "length_ang": 1.624, "bond_order": 0.83, "charge": -0.92, "hydrogen_bonds_accepted": 0}, {"atoms": "Si2–H14", "group": "H", "length_ang": 1.478, "bond_order": 0.89, "charge": -0.18}], "imaginary_modes_counted_as_real_per_cm": ["14i"]}], "barrier": {"at_25_C_kJ_per_mol": {"ωB97M-V": 104.2, "PBE0-D3(BJ)": 102.6, "r²SCAN-D4": 99.3, "LC-ωPBE-D3(BJ)": 115.9, "ωB97M-V in C-PCM": 117.7}, "range_over_the_methods_kJ_per_mol": 18.4, "that_range_as_percent_of_ωB97M-V's_barrier": 18, "by_ωB97M-V_it_runs": "from the separate reactants to saddle 2", "its_parts_by_ωB97M-V_kJ_per_mol": {"energy_in_a_vacuum": 22.6, "the_continuum": 30.1, "zero_point_energy": -3.6, "thermal_enthalpy": -1.2, "minus_T_times_entropy": 56.5}, "the_same_rise_by_the_structures'_B3LYP-D4_kJ_per_mol": 120.3}, "rates": [{"celsius": 25, "barrier_by_ωB97M-V_kJ_per_mol": 104.2, "log10_of_the_rate_per_second_with_1_mol_per_L_of_etchant": {"ωB97M-V": -5.5, "PBE0-D3(BJ)": -5.2, "r²SCAN-D4": -4.6, "LC-ωPBE-D3(BJ)": -7.5, "ωB97M-V in C-PCM": -7.8}, "log10_of_the_dilute_rate_constant_from_the_separate_reactants_by_ωB97M-V_L_per_mol_s": -5.5}, {"celsius": 80, "barrier_by_ωB97M-V_kJ_per_mol": 115.1, "log10_of_the_rate_per_second_with_1_mol_per_L_of_etchant": {"ωB97M-V": -4.2, "PBE0-D3(BJ)": -3.9, "r²SCAN-D4": -3.4, "LC-ωPBE-D3(BJ)": -5.9, "ωB97M-V in C-PCM": -6.2}}, {"celsius": 160, "barrier_by_ωB97M-V_kJ_per_mol": 130.9, "log10_of_the_rate_per_second_with_1_mol_per_L_of_etchant": {"ωB97M-V": -2.8, "PBE0-D3(BJ)": -2.6, "r²SCAN-D4": -2.2, "LC-ωPBE-D3(BJ)": -4.2, "ωB97M-V in C-PCM": -4.5}}], "another_path": {"mechanism": "associative: the centre takes a new group, and the bond breaks afterwards", "points": ["the reactants' complex", "saddle 1", "intermediate 1", {"point": "saddle 4", "what": "Between the two ends of its descents, Si2–Si4 breaks, H24 moves from O8 to O12 and H29 moves from O12 to Si4.", "unstable_mode_per_cm": "77i", "that_mode_mostly_changes": ["Si2–Si4", "Si4–H29"], "free_energy_at_25_C_kJ_per_mol": {"ωB97M-V": 106.0, "PBE0-D3(BJ)": 104.2, "r²SCAN-D4": 101.7, "LC-ωPBE-D3(BJ)": 119.0, "ωB97M-V in C-PCM": 109.0}, "energy_without_thermal_terms_by_ωB97M-V_kJ_per_mol": 56.2, "centre": "Si2", "centre's_charge": 1.24, "centre's_neighbours": [{"atoms": "Si2–Si4", "group": "SiH₃, which leaves", "length_ang": 3.533, "bond_order": 0.11, "charge": -0.25}, {"atoms": "Si2–F1", "group": "F", "length_ang": 1.648, "bond_order": 0.58, "charge": -0.57, "hydrogen_bonds_accepted": 1, "angle_from_the_leaving_atom": 167}, {"atoms": "Si2–Si3", "group": "SiH₃", "length_ang": 2.352, "bond_order": 0.94, "charge": 0.33, "angle_from_the_leaving_atom": 78}, {"atoms": "Si2–O12", "group": "OH", "length_ang": 1.667, "bond_order": 0.69, "charge": -0.87, "hydrogen_bonds_accepted": 1, "angle_from_the_leaving_atom": 67}, {"atoms": "Si2–H14", "group": "H", "length_ang": 1.479, "bond_order": 0.88, "charge": -0.17, "angle_from_the_leaving_atom": 84}], "other_changing_bonds": [{"atoms": "Si4–H29", "length_ang": 2.34, "bond_order": 0.14}, {"atoms": "O8–H24", "length_ang": 1.026, "bond_order": 0.64}, {"atoms": "O12–H24", "length_ang": 1.525, "bond_order": 0.18}]}, "the products' complex"], "barrier_at_25_C_kJ_per_mol": {"ωB97M-V": 106.0, "PBE0-D3(BJ)": 104.2, "r²SCAN-D4": 101.7, "LC-ωPBE-D3(BJ)": 119.0, "ωB97M-V in C-PCM": 109.0}}, "other_minima": [{"point": "intermediate 3", "what": "an adduct", "molecules": "Si₃H₉PO₄F⁻ + H₃O⁺ + 3 H₂O", "free_energy_at_25_C_kJ_per_mol": {"ωB97M-V": 37.8, "PBE0-D3(BJ)": 38.1, "r²SCAN-D4": 37.1, "LC-ωPBE-D3(BJ)": 36.2, "ωB97M-V in C-PCM": 47.6}, "energy_without_thermal_terms_by_ωB97M-V_kJ_per_mol": -16.9, "centre": "Si2", "centre's_charge": 0.72, "centre's_neighbours": [{"atoms": "Si2–Si4", "group": "SiH₃, which leaves", "length_ang": 2.341, "bond_order": 0.97, "charge": 0.38}, {"atoms": "Si2–F1", "group": "F", "length_ang": 1.69, "bond_order": 0.51, "charge": -0.64, "hydrogen_bonds_accepted": 0, "angle_from_the_leaving_atom": 103}, {"atoms": "Si2–Si3", "group": "SiH₃", "length_ang": 2.341, "bond_order": 0.97, "charge": 0.38, "angle_from_the_leaving_atom": 117}, {"atoms": "Si2–O10", "group": "O(P)", "length_ang": 2.357, "bond_order": 0.17, "charge": -1.03, "hydrogen_bonds_accepted": 0, "angle_from_the_leaving_atom": 76}, {"atoms": "Si2–H14", "group": "H", "length_ang": 1.481, "bond_order": 0.92, "charge": -0.15, "angle_from_the_leaving_atom": 115}], "imaginary_modes_counted_as_real_per_cm": ["6i"]}, {"point": "intermediate 4", "what": "an adduct", "molecules": "Si₃H₉OF + H₃PO₄ + 3 H₂O", "free_energy_at_25_C_kJ_per_mol": {"ωB97M-V": 37.3, "PBE0-D3(BJ)": 44.5, "r²SCAN-D4": 44.6, "LC-ωPBE-D3(BJ)": 37.4, "ωB97M-V in C-PCM": 41.8}, "energy_without_thermal_terms_by_ωB97M-V_kJ_per_mol": -23.9, "centre": "Si2", "centre's_charge": 0.7, "centre's_neighbours": [{"atoms": "Si2–Si4", "group": "SiH₃, which leaves", "length_ang": 2.348, "bond_order": 0.98, "charge": 0.38}, {"atoms": "Si2–F1", "group": "F", "length_ang": 1.716, "bond_order": 0.49, "charge": -0.61, "hydrogen_bonds_accepted": 1, "angle_from_the_leaving_atom": 97}, {"atoms": "Si2–Si3", "group": "SiH₃", "length_ang": 2.347, "bond_order": 0.97, "charge": 0.38, "angle_from_the_leaving_atom": 127}, {"atoms": "Si2–O12", "group": "OH₂", "length_ang": 2.44, "bond_order": 0.17, "charge": -0.76, "hydrogen_bonds_accepted": 0, "angle_from_the_leaving_atom": 86}, {"atoms": "Si2–H14", "group": "H", "length_ang": 1.482, "bond_order": 0.92, "charge": -0.15, "angle_from_the_leaving_atom": 114}]}], "net_reaction": {"about": "That bond's reaction with the neutral reagent, between separate molecules in the continuum with no explicit water, each at 1 mol/L but for water, which is pure. Against eight measured equilibria, ωB97M-V's net reactions are 28 kJ/mol (109%) too favourable for the four in which HF replaces a borate's OH, and 6 (47%) off on average for the rest.", "smiles": "F[SiH]([SiH3])[SiH3] + O >> O[SiH](F)[SiH3] + [SiH4]", "free_energy_at_25_C_kJ_per_mol": {"ωB97M-V": -112.5, "PBE0-D3(BJ)": -91.4, "r²SCAN-D4": -105.7, "LC-ωPBE-D3(BJ)": -98.5, "CCSD(T)": -107.0, "ωB97M-V in C-PCM": -116.8}, "energy_without_thermal_terms_by_ωB97M-V_kJ_per_mol": -98.6}, "other_saddles_or_held_points": {"about": "These are the structures' own B3LYP-D4 energies, with no thermal terms, above the reactants' complex. None is on the paths above.", "list": [{"between": ["the reactants' complex", "intermediate 3"], "is_a_saddle": true, "energy_kJ_per_mol": 24.4, "changing_bonds_ang": ["Si–O 2.35", "O–H 1.26", "O–H 1.16"]}, {"between": ["intermediate 4", "intermediate 1"], "is_a_saddle": true, "energy_kJ_per_mol": 71.1, "changing_bonds_ang": ["O–H 1.21", "O–H 1.21"]}, {"between": ["the products' complex", "intermediate 4"], "is_a_saddle": true, "energy_kJ_per_mol": 117.3, "changing_bonds_ang": ["Si–Si 3.48", "Si–H 2.42"]}]}, "starts_in_the_search": 8937, "series": ["Si(SiH₃)–SiH₃, with H or F on the centre, in which what changes is the number of F groups on the centre", "SiH(SiH₃)F–SiH₃ with each etchant"], "structures_ang": {"the separate cluster": ["F -0.343 1.756 -1.430", "Si 0.253 0.349 -0.811", "Si -1.535 -1.158 -0.560", "Si 1.355 0.847 1.206", "H 1.220 -0.153 -1.822", "H -0.989 -2.445 -0.057", "H -2.519 -0.628 0.420", "H -2.216 -1.387 -1.861", "H 1.949 -0.410 1.734", "H 0.391 1.387 2.200", "H 2.435 1.843 0.982"], "the reactants' complex": ["F 3.983 0.952 1.068", "Si 2.446 0.440 0.654", "Si 2.506 0.149 -1.673", "Si 1.006 2.084 1.506", "O -1.347 1.260 -1.810", "O -2.085 -1.077 1.045", "P -0.722 -1.448 0.357", "O -0.995 -2.386 -0.865", "O -0.026 -2.419 1.361", "O 0.065 -0.229 -0.015", "O -3.318 0.969 0.052", "O 0.476 -1.402 3.696", "O -1.385 -1.158 -3.098", "H 2.351 -0.844 1.384", "H 2.132 -1.240 -2.045", "H 3.879 0.404 -2.198", "H 1.586 1.092 -2.357", "H 1.779 3.150 2.205", "H 0.231 2.737 0.421", "H 0.058 1.500 2.491", "H -0.712 0.868 -1.163", "H -0.949 2.088 -2.118", "H -2.587 -0.276 0.657", "H -1.132 -1.914 -1.765", "H 0.178 -2.025 2.277", "H -2.723 1.211 -0.700", "H -4.163 0.720 -0.355", "H 1.425 -1.210 3.764", "H 0.049 -0.530 3.739", "H -0.632 -1.257 -3.700", "H -1.373 -0.211 -2.816"], "saddle 1": ["F 0.011 -1.042 -3.624", "Si 0.245 -0.012 -2.256", "Si 2.541 0.369 -2.559", "Si -1.313 1.642 -2.841", "O -1.368 1.127 1.192", "O 0.458 -2.183 1.585", "P -1.004 -2.473 1.413", "O -1.248 -3.440 0.152", "O -1.401 -3.455 2.609", "O -1.953 -1.306 1.336", "O 0.304 1.469 3.271", "O 0.490 1.137 -0.493", "O 1.646 0.047 1.386", "H -0.164 -1.029 -1.263", "H 2.852 1.822 -2.449", "H 3.046 -0.101 -3.879", "H 3.332 -0.326 -1.504", "H -1.837 1.496 -4.228", "H -0.706 2.998 -2.730", "H -2.482 1.611 -1.916", "H -0.646 1.193 0.426", "H -0.865 1.337 2.028", "H 1.169 -0.866 1.458", "H -1.165 -2.988 -0.706", "H -2.347 -3.676 2.655", "H 0.089 1.019 4.105", "H 0.585 2.364 3.522", "H -1.614 0.115 1.258", "H 0.826 2.038 -0.623", "H 1.208 0.541 0.513", "H 1.313 0.572 2.161"], "intermediate 1": ["F -0.763 -2.041 -1.663", "Si -0.430 -0.351 -2.211", "Si -2.379 0.449 -1.154", "Si 0.170 1.936 -2.939", "O -1.829 -3.332 0.376", "O 1.240 -1.020 3.235", "P 0.428 -1.296 1.949", "O 1.394 -1.675 0.806", "O -0.531 -2.441 2.302", "O -0.428 -0.068 1.527", "O 0.886 2.116 1.073", "O 1.085 -0.569 -1.392", "O 2.652 1.079 2.995", "H -0.566 -0.826 -3.620", "H -3.105 -0.497 -0.260", "H -3.338 0.845 -2.229", "H -2.109 1.689 -0.374", "H 1.200 2.040 -4.027", "H 0.716 2.821 -1.848", "H -1.009 2.695 -3.468", "H -1.474 -2.841 -0.409", "H -2.763 -3.075 0.442", "H 1.866 -0.190 3.177", "H 1.242 -1.235 -0.145", "H -1.110 -2.835 1.498", "H 0.412 2.907 1.377", "H 1.072 2.276 0.131", "H 0.064 0.798 1.312", "H 1.682 0.194 -1.389", "H 3.544 0.901 2.656", "H 2.182 1.550 2.270"], "saddle 2": ["F -1.087 -2.198 -1.888", "Si -0.769 -0.589 -2.092", "Si -2.502 0.511 -0.945", "Si 0.269 2.609 -2.482", "O -1.569 -3.683 0.498", "O 1.452 -1.003 3.140", "P 0.580 -1.355 1.917", "O 1.509 -1.661 0.711", "O -0.245 -2.582 2.328", "O -0.392 -0.210 1.535", "O 0.732 1.983 0.892", "O 0.787 -0.559 -1.477", "O 2.712 1.157 2.727", "H -0.760 -0.403 -3.559", "H -3.225 -0.473 -0.096", "H -3.447 1.017 -1.976", "H -2.049 1.643 -0.109", "H 1.200 2.921 -3.640", "H 0.193 3.995 -1.862", "H -1.052 2.641 -3.235", "H -1.416 -3.202 -0.339", "H -1.269 -4.592 0.331", "H 2.022 -0.136 3.019", "H 1.241 -1.244 -0.185", "H -0.792 -3.058 1.569", "H 0.262 2.765 1.225", "H 0.702 2.062 -0.097", "H 0.031 0.697 1.275", "H 1.109 0.375 -1.537", "H 3.594 1.011 2.349", "H 2.177 1.559 2.005"], "intermediate 2": ["F -2.591 -1.984 -3.005", "Si -2.050 -1.405 -1.573", "Si -3.095 0.679 -1.269", "Si 0.741 1.571 -2.166", "O 3.192 -0.013 0.051", "O 1.240 -1.413 2.827", "P 0.282 -1.757 1.745", "O 1.021 -1.954 0.374", "O -0.466 -3.095 2.116", "O -0.873 -0.721 1.513", "O -0.008 1.779 1.377", "O -0.411 -1.310 -1.652", "O 2.308 0.889 2.252", "H -2.393 -2.454 -0.587", "H -4.555 0.455 -1.085", "H -2.895 1.534 -2.467", "H -2.562 1.371 -0.072", "H 2.239 1.742 -1.917", "H 0.269 2.615 -1.153", "H 0.630 2.432 -3.408", "H 2.580 -0.775 0.000", "H 2.925 0.570 -0.686", "H 1.957 0.008 2.621", "H 0.463 -1.754 -0.461", "H -1.087 -3.439 1.448", "H -0.529 2.431 1.873", "H 0.047 2.119 0.458", "H -0.588 0.242 1.422", "H -0.011 -0.348 -1.905", "H 2.749 0.605 1.352", "H 1.470 1.381 1.978"], "saddle 3": ["F -2.636 -1.987 0.052", "Si -2.506 -0.995 -1.261", "Si -3.605 1.016 -0.733", "Si -0.118 2.058 -2.509", "O 3.188 1.014 0.770", "O 1.655 -2.362 2.303", "P 0.469 -1.999 1.477", "O 0.883 -1.812 -0.018", "O -0.588 -3.166 1.608", "O -0.311 -0.722 1.928", "O 0.479 1.446 0.789", "O -0.911 -0.761 -1.514", "O 3.710 -0.905 2.274", "H -3.126 -1.791 -2.346", "H -5.025 0.745 -0.382", "H -3.563 1.932 -1.901", "H -2.933 1.662 0.423", "H 1.283 2.244 -3.044", "H -0.363 3.406 -1.870", "H -0.936 2.190 -3.772", "H 2.214 1.196 0.762", "H 3.424 0.819 -0.151", "H 2.880 -1.532 2.289", "H 0.179 -1.405 -0.642", "H -1.436 -2.984 1.153", "H 0.177 2.285 1.175", "H 0.144 1.442 -0.140", "H -0.018 0.161 1.512", "H -0.570 0.312 -1.754", "H 4.461 -1.409 1.912", "H 3.498 -0.099 1.611"], "the products' complex": ["F -2.140 -2.389 -1.815", "Si -1.470 -0.925 -2.184", "Si -2.599 0.635 -0.822", "Si 0.945 2.151 -2.715", "O -0.804 -4.075 0.055", "O 1.702 -1.055 2.884", "P 0.691 -1.224 1.697", "O 1.324 -1.074 0.354", "O 0.065 -2.621 1.983", "O -0.494 -0.205 1.918", "O 0.336 2.307 1.727", "O 0.137 -1.038 -1.973", "O 2.577 1.373 3.079", "H -1.710 -0.769 -3.635", "H -3.202 -0.046 0.351", "H -3.690 1.242 -1.631", "H -1.688 1.711 -0.365", "H -0.453 1.846 -3.108", "H 1.879 1.275 -3.461", "H 1.234 3.569 -3.046", "H -1.305 -3.566 -0.609", "H -0.069 -4.474 -0.437", "H 2.103 -0.119 2.970", "H 0.559 -1.028 -1.063", "H -0.271 -3.162 1.182", "H -0.226 2.987 2.134", "H 0.446 2.582 0.802", "H -0.241 0.761 1.820", "H 1.110 1.948 -1.257", "H 3.390 1.535 2.576", "H 1.866 1.847 2.589"], "saddle 4": ["F -1.295 -2.370 -1.908", "Si -0.939 -0.794 -2.234", "Si -2.536 0.500 -1.091", "Si 0.442 2.450 -2.460", "O -1.399 -3.875 0.475", "O 1.517 -0.956 2.994", "P 0.618 -1.305 1.793", "O 1.516 -1.561 0.554", "O -0.162 -2.559 2.211", "O -0.404 -0.184 1.466", "O 0.582 2.175 1.191", "O 0.635 -0.719 -1.688", "O 2.685 1.262 2.762", "H -0.998 -0.706 -3.709", "H -3.303 -0.372 -0.162", "H -3.475 1.048 -2.105", "H -1.937 1.620 -0.332", "H -0.885 3.031 -2.924", "H 1.360 3.231 -3.387", "H 0.604 3.351 -1.231", "H -1.378 -3.398 -0.378", "H -0.960 -4.724 0.306", "H 2.052 -0.055 2.921", "H 1.163 -1.238 -0.355", "H -0.669 -3.108 1.471", "H 0.049 2.841 1.655", "H 0.641 2.491 0.263", "H -0.037 0.763 1.316", "H 0.912 0.241 -1.849", "H 3.530 1.194 2.289", "H 2.070 1.725 2.146"], "intermediate 3": ["F 0.031 -3.980 2.822", "Si 0.146 -2.503 2.008", "Si -0.880 -2.955 -0.048", "Si 2.452 -2.100 1.997", "O 0.980 1.201 -3.397", "O -1.750 0.891 1.411", "P -0.188 0.882 1.182", "O 0.185 1.983 0.195", "O 0.374 1.236 2.635", "O 0.350 -0.472 0.830", "O -1.269 2.099 -2.138", "O 2.181 1.682 -1.225", "O -3.213 0.744 -0.747", "H -0.643 -1.659 2.933", "H 0.070 -2.738 -1.170", "H -2.062 -2.081 -0.262", "H -1.351 -4.368 -0.136", "H 3.210 -3.195 2.671", "H 2.787 -0.834 2.701", "H 2.963 -2.008 0.604", "H 1.765 1.464 -2.157", "H 0.920 0.251 -3.586", "H -0.778 2.178 -1.282", "H -2.643 1.247 -1.379", "H 0.124 2.115 2.968", "H 0.077 1.473 -3.088", "H -1.504 3.006 -2.390", "H 2.676 2.517 -1.302", "H 1.347 1.833 -0.561", "H -2.329 0.827 0.579", "H -4.027 1.265 -0.666"], "intermediate 4": ["F 0.722 2.919 -1.325", "Si 1.718 1.577 -0.937", "Si 1.205 1.484 1.352", "Si 0.935 0.144 -2.624", "O -2.088 -0.726 2.761", "O -0.184 -1.006 -0.080", "P 0.328 -2.287 0.645", "O -0.118 -2.233 2.142", "O -0.386 -3.552 -0.011", "O 1.791 -2.447 0.474", "O -2.036 2.614 -0.762", "O 3.222 -0.246 -0.328", "O -2.472 0.115 0.168", "H 3.045 2.168 -1.231", "H 1.875 2.647 2.005", "H 1.659 0.257 2.044", "H -0.255 1.651 1.559", "H -0.547 0.185 -2.703", "H 1.398 -1.259 -2.532", "H 1.444 0.695 -3.916", "H -2.853 -1.230 3.081", "H -2.369 -0.338 1.899", "H -1.133 -0.645 0.023", "H -0.925 -1.645 2.394", "H -1.349 -3.602 0.124", "H -1.103 2.768 -1.010", "H -2.542 2.804 -1.567", "H 3.814 -0.509 -1.050", "H 2.743 -1.071 -0.065", "H -2.339 1.039 -0.183", "H -3.199 -0.270 -0.346"]}, "run_times": ["search by a learned potential (OrbMol-v2) plus a model of solvation (31 atoms): 1,078 s on 32 vCPUs (AMD EPYC).", "convergence of saddles, with the descents to their ends, by B3LYP-D4 in C-PCM water, in PySCF, 13 runs (31 atoms): 165 to 2,472 s each on 16 vCPUs (AMD EPYC, Intel Xeon).", "relaxation of the lowest candidates by B3LYP-D4 in C-PCM water, in PySCF, 10 runs (31 atoms): 68 to 1,082 s each on 16 vCPUs (AMD EPYC, Intel Xeon).", "vibrations by B3LYP-D4 in C-PCM water, in PySCF, 11 runs (31 atoms): 701 to 1,488 s each on 32 vCPUs (AMD EPYC, Intel Xeon).", "def2-TZVPD single points in PySCF, in four functionals in SMD water, and in ωB97M-V also in C-PCM and a vacuum, 15 runs (31 atoms): 662 to 1,201 s each on 8 vCPUs (AMD EPYC, Intel Xeon).", "search by a learned potential (OrbMol-v2) plus a model of solvation, 3 runs (11 to 20 atoms): 21 to 636 s each on 16 vCPUs (AMD EPYC, Intel Xeon).", "relaxation of the lowest candidates by B3LYP-D4 in C-PCM water, in PySCF, 4 runs (3 to 11 atoms): 15 to 44 s each on 4 vCPUs (AMD EPYC).", "vibrations by B3LYP-D4 in C-PCM water, in PySCF, 4 runs (3 to 11 atoms): 7 to 182 s each on 4 vCPUs (AMD EPYC).", "relaxation of the lowest candidates by B3LYP-D4 in C-PCM water, in PySCF, 2 runs (20 atoms): 146 to 182 s each on 8 vCPUs (AMD EPYC).", "vibrations by B3LYP-D4 in C-PCM water, in PySCF, 2 runs (20 atoms): 343 to 352 s each on 16 vCPUs (AMD EPYC, Intel Xeon).", "def2-TZVPD single points in PySCF, in four functionals in SMD water, and in ωB97M-V also in C-PCM and a vacuum, 6 runs (3 to 20 atoms): 18 to 464 s each on 4 vCPUs (AMD EPYC, Intel Xeon).", "search by a learned potential (OrbMol-v2) plus a model of solvation, 3 runs (3 to 9 atoms): 10 to 238 s each on 4 vCPUs (AMD EPYC)."]}